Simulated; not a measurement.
{"formula": "K4ZnPu3O12", "space_group": "Im-3m", "property": "magnetic ground state among collinear orders", "method": {"name": "r²SCAN+U (U = 1 eV on Pu)", "program": "dft", "known_error": "Our tests don't give its error for the magnetic order of a compound of Np or Pu, and it can choose the wrong order, or give one to a crystal that really has none."}, "notes": ["The moments are spins alone, and a site's is that within a sphere whose radius is about 0.4 of its atom's shortest bond.", "A label such as O1 counts that element's sites, in the structure's order.", "The values with spin–orbit coupling rest on a further run, with no atom moved and the spins started along c. All the others leave it out. A small change in an actinide's spin doesn't show that the coupling matters little.", "The moments on plutonium are the spins alone, without the orbital moment, which opposes the spin and is usually as large or larger. The real moments on plutonium, and their order, may be quite different, or they may vanish.", "With spin–orbit coupling a gap in r²SCAN+U is usually too narrow, so it needn't be nearer the real one than the gap without."], "caution": "Some of these results are doubtful; see the notes after them.", "structure": {"cell": {"a": 8.37}, "sites": [["K", "8c", 0.25, 0.25, 0.25], ["Zn", "2a", 0, 0, 0], ["Pu", "6b", 0, 0.5, 0.5], ["O", "12d", 0.25, 0, 0.5], ["O", "12e", 0.2658, 0, 0]], "relaxed_in": "r²SCAN+U (U = 1 eV on Pu)", "starting_structure": "a calculated one from the Alexandria database"}, "values": {"magnetic_order": "antiferromagnetic", "kind_of_order_is_decided_in_this_method": true, "net_moment_μB_per_formula_unit": 0.0, "site_moments_μB": {"Pu": [2.09, -2.09, 2.02, -2.02], "O1": [0.09, -0.09, 0.0], "O2": [0.13, -0.13]}, "with_spin_orbit": {"sizes_of_spin_moments_μB": {"Pu": 1.87}}, "without_it_on_the_same_k_points": {"sizes_of_spin_moments_μB": {"Pu": 2.04}}, "list_of_orders": [{"order": "parallel spins", "energy_meV_per_magnetic_atom": 0}, {"order": "the ground state's order (spins opposed in 1/3 of the Pu–Pu pairs at 4.19 Å and 2/3 at 5.92 Å)", "energy_meV_per_magnetic_atom": 0.0}, {"order": "spins opposed in 1/3 of the Pu–Pu pairs at 4.19 Å and half at 5.92 Å", "energy_meV_per_magnetic_atom": 2.4}, {"order": "spins opposed in half of the Pu–Pu pairs at 4.19 Å and half at 5.92 Å", "energy_meV_per_magnetic_atom": 6.1}, {"order": "spins opposed in all of the Pu–Pu pairs at 4.19 Å and none at 5.92 Å", "energy_meV_per_magnetic_atom": 19.2}]}, "ground_state": {"method": "r²SCAN+U", "program": "dft", "energy_above_hull_meV_per_atom": 71}, "notes_on_the_results": {"notes": ["By their coarse meshes of k-points, the list's energies can be several meV off.", "Spins are opposed in 1/3 of the Pu–Pu pairs at 4.19 Å and in 2/3 at 5.92 Å. The spins form alternating (100) layers, 4.2 Å apart. The pairs that O bridges at over 140° are Pu–O–Pu at 4.19 Å (180°), 1/3 opposed.", "This is the lowest state found from eight collinear starts. The list's distances and energies, per Pu, are from rougher runs with fewer k-points, on the structure relaxed from parallel spins. With the two compared states relaxed and with the full k-points, this state lies 1.6 meV per Pu below parallel spins. The list leaves out further states, from +6.4 up.", "An order of the f orbitals strains the crystal by up to 0.3% and shifts atoms by up to 0.06 Å, which is averaged out in the structure that is given. Before that averaging, 2/3 of Pu has 6 O (2 at 1.95, 2 at 2.09 and 2 at 2.11 Å) and 1/3 has 6 O (2 at 1.98 and 4 at 2.09 Å).", "The electrons with a U may settle in several states, and this is the lowest that a search found in this cell. The orbitals with a U have less symmetry than the starting structure, and the atoms were free to follow.", "The ground state's band edges weren't searched for again with spin–orbit coupling, so its gap with that may be too wide."]}}